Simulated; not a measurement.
{"formula": "AcCuTh2N4", "space_group": "Cmcm", "property": "relaxed structure and formation energy", "method": {"name": "r²SCAN", "program": "our DFT code", "known_error": "On compounds other than oxides and halides in our tests, it missed measured formation enthalpies by 0.06 eV per atom and volumes by 1.6% on average."}, "notes": ["A learned potential took the relaxation's first steps, and DFT finished it. No distortion of lower symmetry was looked for, except any that an order of spins or orbitals brings, so the crystal may be unstable against one.", "The values with spin–orbit coupling rest on a further run, with no atom moved. All the others leave it out. In our tests on ThN and ThTe, the coupling raised the formation energy by 0.01 eV per atom in our DFT code, but by 0.06 and 0.03 in VASP.", "The hull is built from a list of measured and predicted phases of these elements, in the same method. Most of those were relaxed by a learned potential and then loosely by DFT, which in a few left the potential's cell as it was.", "In our tests the cohesive energies of 22 transition metals missed by 0.4 eV per atom on average, and a compound carries its elements' errors in proportion.", "In our tests the cohesive energies of Th to Cm missed by up to 1 eV per atom.", "A label such as N1 counts that element's sites, in the structure's order.", "The formation energy is relative to fcc Cu, fcc Ac, fcc Th and N₂ molecules.", "Our list of phases has no other structure of this formula, so none was compared.", "The gap in r²SCAN is typically 20 to 30% too narrow, by our tests.", "With spin–orbit coupling a gap in r²SCAN is usually too narrow, so it needn't be nearer the real one than the gap without."], "values": {"formation_energy_eV_per_atom": -1.416, "energy_above_hull_meV_per_atom": 0, "cohesive_energy_eV_per_atom": 6.22, "band_gap_eV": 1.21, "gap_is_direct": false, "least_direct_gap_eV": 1.32, "density_g_per_cm3": 10.17, "volume_Å3_per_atom": 16.54, "magnetic_order": "none", "formation_energy_with_spin_orbit_eV_per_atom": -1.414, "band_gap_with_spin_orbit_eV": 0.99, "least_direct_gap_with_spin_orbit_eV": 1.3, "dimensions_of_bonding": 3, "is_polar": false, "nearest_neighbours_Å": {"Cu–N": 2.01, "Th–N": 2.41, "Ac–N": 2.62}, "neighbours": {"Cu": "4 N (2 at 2.01 and 2 at 2.28 Å, the nearest two 111° apart), 4 Th at 2.96 Å and 3 Ac (1 at 3.23 and 2 at 3.32 Å) [CuN₄ tetrahedron, uneven bonds]", "Ac": "8 N (2 at 2.62, 4 at 2.96 and 2 at 3.24 Å, the nearest two 89° apart), 3 Cu (1 at 3.23 and 2 at 3.32 Å), 2 Ac at 3.67 Å and 10 Th (2 at 3.93, 4 at 4.05 and 4 at 4.17 Å)", "Th": "6 N at 2.41 to 2.53 Å, 2 Cu at 2.96 Å, 5 Th (1 at 3.48, 2 at 3.66 and 2 at 3.67 Å) and 5 Ac (1 at 3.93, 2 at 4.05 and 2 at 4.17 Å) [ThN₆ octahedron, angles 84 to 95°]", "N1": "4 Th at 2.53 Å and 2 Ac at 3.24 Å", "N2": "2 Cu at 2.28 Å, 2 Th at 2.46 Å and 2 Ac at 2.62 Å", "N3": "1 Cu at 2.01 Å, 3 Th (1 at 2.41 and 2 at 2.50 Å) and 2 Ac at 2.96 Å"}, "shortest_distances_of_other_pairs_Å": {"Cu–Cu": 3.67}, "lowest_mixture_of_other_formulas": [{"formula": "Th3N4", "space_group": "R-3m", "share_of_atoms": 0.583, "formation_energy_eV_per_atom": -1.84, "structure_is_from": "the Materials Project"}, {"formula": "AcN", "space_group": "P6_3mc", "share_of_atoms": 0.167, "formation_energy_eV_per_atom": -1.291, "structure_is_from": "the Materials Project"}, {"formula": "AcN2", "space_group": "C2/c", "share_of_atoms": 0.125, "formation_energy_eV_per_atom": -0.937, "structure_is_from": "Alexandria"}, {"formula": "Cu", "share_of_atoms": 0.125}], "energy_above_that_mixture_meV_per_atom": -11}, "structure": {"cell": {"a": 3.675, "b": 11.99, "c": 12.014}, "sites": [["Cu", "4c", 0, 0.1688, 0.25], ["Ac", "4c", 0, 0.8993, 0.25], ["Th", "8f", 0, 0.3676, 0.5598], ["N", "4a", 0, 0, 0], ["N", "4c", 0, 0.5557, 0.25], ["N", "8f", 0, 0.2638, 0.1118]], "relaxed_in": "r²SCAN", "before_relaxation": {"source": "a calculated one from the Alexandria database", "space_group": "Cmcm", "cell": {"a": 3.685, "b": 12.011, "c": 12.036}, "sites": [["Cu", "4c", 0, 0.1685, 0.25], ["Ac", "4c", 0, 0.8996, 0.25], ["Th", "8f", 0, 0.3676, 0.5595], ["N", "4a", 0, 0, 0], ["N", "4c", 0, 0.5541, 0.25], ["N", "8f", 0, 0.2632, 0.1111]]}}, "notes_on_the_results": {"notes": ["Through its 4 N, Cu shares edges with 3 Ac and 4 Th, and corners with 2 Cu (Cu–N–Cu 107°), 2 Ac and 2 Th. Through its 8 N, Ac shares faces with 2 Ac, edges with 3 Cu and 10 Th, and corners with 2 Cu, 2 Ac and 4 Th. Through its 6 N, Th shares edges with 2 Cu, 5 Ac and 5 Th, and corners with 1 Cu, 2 Ac and 3 Th (Th–N–Th 136 to 180°).", "The relaxed crystal is itself among the listed phases, one from Alexandria.", "Actinium and thorium have no stable isotopes, so this crystal is radioactive.", "No moments survive from a start with parallel spins.", "The band gap is indirect, from the zone-boundary point k = (0.5, 0.5, 0) to the zone-boundary point k = (0, 1, 0). The least direct gap lies at the zone-boundary point k = (0, 1, 0). Here k is in the reciprocal axes of the conventional cell."]}, "run_times": {"relaxation_and_ground_state": ["The learned potential PET-MAD, first guess at the structure, which DFT may not use (16 atoms): 11 s on 4 vCPUs (AMD EPYC).", "Our DFT code, r²SCAN single point, 3 runs (16 atoms): from 10 s (24 k-points) to 36 s (48 k-points, spin-polarised) on 4 vCPUs (AMD EPYC), summing to 76 s.", "Our DFT code, r²SCAN relaxation (16 atoms, 48 k-points, 7 steps): 80 s on 4 vCPUs (AMD EPYC).", "Our DFT code, r²SCAN single point with band energies (16 atoms, 48 k-points, bands at 50 k-points): 18 s on 16 vCPUs (Intel Xeon).", "Our DFT code, r²SCAN single point with band energies (16 atoms, 48 k-points, bands at 9 k-points): 15 s on 4 vCPUs (AMD EPYC).", "Our DFT code, r²SCAN+SOC single point with band energies, 2 runs (16 atoms, 24 k-points): 71 s (bands at 9 k-points) and 4.8 min (with a search for the band edges over many further k-points) on 16 vCPUs.", "Together these used 1.9 vCPU-hours."]}}